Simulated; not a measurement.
{"formula": "Ra2TcF8", "space_group": "C2/m", "property": "electric field gradients and quadrupole couplings", "method": {"name": "r²SCAN", "program": "dft", "known_error": "In our tests on 74 crystals, none a known magnet or with a U, 83 quadrupole couplings lay typically 10% from the measured ones, but small ones can be far off, and in four salts with nearly degenerate d orbitals Fe's Mössbauer splittings were mostly 1.6 to 3 times too large."}, "notes": ["The gradients are for atoms at rest. Vzz is the tensor's principal value of largest size. A coupling is the size of eQVzz/h, for the isotope's tabulated quadrupole moment Q (Stone, IAEA, INDC(NDS)-0833, 2021). A site's number counts its element's sites in the structure's order.", "We haven't compared a gradient at Ra with measurement, so the known error doesn't cover it.", "The gradients are those of the magnetic state, whose order, uneven filling of the orbitals or slight distortion can give a site a gradient or an asymmetry that the structure's symmetry forbids. Where it makes a site's atoms differ, the largest is given. An NQR line leaves out the hyperfine field of that order, which would split it.", "The values leave out spin–orbit coupling.", "The remaining notes are on the crystal's structure and ground state.", "Nearly all the compounds of Ra from which the hull is built are copies of like elements' compounds, so a missing competing phase is likelier than usual.", "r²SCAN can choose the wrong magnetic order, or give one to a crystal that really has none."], "caution": "The crystal's structure or ground state is in some doubt; see the notes after the results.", "structure": {"cell": {"a": 10.961, "b": 8.169, "c": 5.063, "beta": 109.25}, "sites": [["Ra", "4i", 0.3337, 0, 0.6411], ["Tc", "2a", 0, 0, 0], ["F", "4i", 0.1088, 0, 0.7701], ["F", "4i", 0.4114, 0, 0.1946], ["F", "8j", 0.1142, 0.166, 0.2352]], "relaxed_in": "r²SCAN", "starting_structure": "a guess, made by putting other elements into another crystal's structure, with its cell estimated from like compounds, by learned potentials and a fit to DFT's volumes"}, "values": {"sites": {"Ra": {"Vzz_1e21_V_per_m2": 31.7, "asymmetry": 0.15}, "Tc": {"Vzz_1e21_V_per_m2": -6.56, "asymmetry": 0.29, "Vzz_axis": "towards a neighbouring F", "isotope": "99Tc", "quadrupole_coupling_size_MHz": 20.5, "highest_NQR_line_MHz": 3.39}, "F1": {"Vzz_1e21_V_per_m2": 11.1, "asymmetry": 0.08}, "F2": {"Vzz_1e21_V_per_m2": 0.38, "asymmetry": 0.79}, "F3": {"Vzz_1e21_V_per_m2": 11.1, "asymmetry": 0.21}}}, "ground_state": {"method": "r²SCAN", "program": "dft", "energy_above_hull_meV_per_atom": 0, "magnetic_order": "ferromagnetic", "kind_of_order_is_decided_in_this_method": false}, "notes_on_the_results": {"notes": ["By Löwdin's projections, Tc's d orbitals hold 4.76 electrons, and dxy + dx²−y² − (dxz + dyz)/2 − dz² is −0.04, with z along the axis of Vzz. These counts move charge from anions to cations, so they compare only between sites with like neighbours, and to about 0.03 electron. A positive imbalance makes Vzz more positive, but uneven p orbitals, which aren't counted, often outweigh it.", "The remaining notes are on the crystal's structure and ground state.", "The magnetic order is undecided, since the lowest states are too close to rank with confidence.", "Without a U, the gap in r²SCAN of a compound with moments on an open d shell can be several times too narrow."]}, "run_times": {"this_property": ["r²SCAN single point with electric field gradients (11 atoms, 224 k-points, spin-polarised): 39 s on 16 vCPUs (Intel Xeon).", "r²SCAN single point (11 atoms, 224 k-points, spin-polarised): 14 s on 16 vCPUs (AMD EPYC).", "Together these used 14 vCPU-minutes."]}}